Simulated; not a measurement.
{"material": "amorphous Zn₆₇Ga₁₇Hf₁₆ oxide", "family": "amorphous oxide semiconductors", "design": {"base": "Zn", "second": "Ga", "second_percent": 17, "third": "Hf", "third_percent": 16, "fourth": null, "fourth_percent": 0}, "nominal_atomic_percent": {"Ga": 7.57, "Hf": 7.13, "O": 55.46, "Zn": 29.84}, "method": "One cell of this glass, which learned potentials quenched from the melt and DFT then relaxed. One cell's values scatter about the glass's. Springs kept the hot anions from pairing. So fast a quench leaves more disorder than a real glass has, and the composition may really crystallise or unmix. VASP then calculated the cells in r²SCAN+rVV10 at one k-point, without spin. A cell counts as relaxed if no force is over 0.15 eV/Å. A learned potential proposes how the ions follow a strain or a field, and directions in which it slides are pinned. That can leave one cell's modulus a fifth too high. The moduli are Voigt's averages, an upper bound. Neighbours are counted within 1.32 times the cation's usual distance to its three nearest anions, and their means are over the cations. The mean bond length averages each kind of bond's median. The formation energy is from the elements' crystals and molecules, whose runs had their own cutoff and k-meshes, with no correction. The electrons' responses are plain r²SCAN's. The spectrum is of independent electrons on a finer mesh, with the empty bands raised by HSE06's shift. Tauc's line is fitted where α is 30,000 to 200,000 per cm, and no gap is given where it ends well below the cells' lowest transitions. The index is at 633 nm, from ε∞ in a finite field, with that spectrum's dispersion.", "check_against_measurements": {"summary": "Against measurements on dense films and bulk glasses of oxides and oxynitrides, this method's mean error, and its root-mean-square error in a change, were: density 1% low and 5% (45 cases); Young's modulus 18% low and 21% (29 cases); index 1% high and 3% (34 cases); dielectric constant κ 3% low and 37% (76 cases); Tauc gap 13% low and 23% (31 cases, and 1 with no value). Over amorphous materials of all sorts, they were 1% high and 2% for 50 bond lengths, and 1% high and 13% for 53 coordination numbers. No formation energy or thermal conductivity was compared.", "properties": {"density": {"bar": "met", "least_change_taken_as_resolved": "12%"}, "Young's modulus": {"bar": "missed, with an error in a change of 21% (23% among films), against a bar of 11% and 64% for predicting no change", "least_change_taken_as_resolved": "26%"}, "refractive index": {"bar": "missed, with an error in a change of 4.1% among films, against a bar of 3.5% and 19% for predicting no change", "least_change_taken_as_resolved": "7%"}, "dielectric constant κ": {"bar": "missed, with an error in a change of 37% (45% among films), against a bar of 15% and 90% for predicting no change", "least_change_taken_as_resolved": "57%"}, "mean bond length": {"bar": "missed, with an error in a change of 2.7% among films, against a bar of 2% and 22% for predicting no change", "least_change_taken_as_resolved": "4%"}, "mean coordination number": {"bar": "missed, with an error in a change of 13% (15% among films), against a bar of 10% and 69% for predicting no change", "least_change_taken_as_resolved": "17%"}}}, "atoms_in_the_cell": {"Ga": 8, "Hf": 7, "O": 56, "Zn": 30}, "density_g_per_cm3": 6.366, "youngs_modulus_gpa": 115.422, "mean_coordination": 4.444, "mean_bond_length_angstrom": 1.989, "formation_energy_ev_per_atom": -2.091, "bulk_modulus_gpa": 104.406, "shear_modulus_gpa": 43.862, "failures": [], "structure_from_the_learned_potential": {"cubic_cell_side_angstrom": 10.688, "positions_angstrom": {"Ga": [[1.119, 10.431, 8.29], [7.014, 0.091, 6.004], [6.657, 5.813, 3.147], [9.132, 0.18, 1.141], [6.185, 3.52, 0.609], [4.368, 2.177, 5.649], [3.758, 5.422, 0.074], [2.843, 7.56, 6.362]], "Hf": [[4.641, 10.043, 8.316], [0.08, 7.231, 8.092], [9.934, 6.742, 3.306], [9.106, 4.591, 5.625], [8.163, 7.758, 10.641], [6.455, 2.773, 7.992], [4.982, 8.239, 1.267]], "O": [[7.098, 4.58, 1.816], [2.556, 1.801, 1.481], [5.565, 4.736, 4.184], [2.324, 10.591, 3.544], [7.368, 6.957, 8.82], [5.284, 10.14, 1.946], [8.16, 9.842, 10.55], [2.243, 3.193, 8.827], [9.764, 4.072, 9.423], [9.377, 6.083, 7.005], [8.444, 3.105, 4.097], [1.303, 5.69, 8.129], [6.79, 3.908, 9.613], [10.133, 4.931, 1.967], [2.614, 2.847, 5.649], [1.024, 0.04, 6.39], [4.906, 2.019, 3.794], [9.471, 8.334, 4.446], [9.385, 2.021, 1.004], [8.247, 5.81, 4.186], [9.831, 6.805, 9.971], [6.367, 1.835, 6.004], [6.472, 1.796, 1.184], [3.308, 5.795, 6.134], [3.902, 6.544, 1.502], [8.235, 0.059, 2.761], [6.119, 7.034, 6.288], [2.786, 0.111, 8.942], [4.359, 3.782, 0.76], [3.455, 8.481, 4.848], [10.381, 3.114, 6.504], [3.972, 8.289, 7.651], [6.082, 7.59, 3.094], [1.107, 7.279, 2.808], [2.956, 9.039, 1.27], [8.784, 7.627, 1.88], [0.228, 1.955, 3.737], [0.16, 5.176, 4.64], [9.267, 8.786, 7.552], [1.92, 4.953, 0.363], [2.394, 4.288, 3.195], [10.41, 0.809, 8.795], [5.223, 1.374, 8.968], [8.868, 0.35, 5.757], [0.156, 10.246, 1.285], [4.746, 3.564, 7.036], [4.309, 5.766, 9.108], [6.584, 9.887, 7.549], [7.581, 4.148, 6.942], [1.084, 7.989, 6.471], [5.218, 9.352, 10.101], [0.921, 8.801, 9.161], [4.005, 0.553, 6.549], [8.0, 1.522, 8.458], [6.434, 9.88, 4.541], [6.406, 7.151, 0.502]], "Zn": [[8.376, 10.204, 8.582], [3.766, 3.084, 2.608], [8.707, 3.527, 2.065], [6.284, 0.702, 2.978], [1.022, 1.852, 5.526], [10.671, 5.22, 0.083], [0.501, 3.768, 3.132], [1.374, 9.181, 0.251], [3.516, 0.187, 1.915], [8.208, 5.145, 8.72], [3.11, 4.828, 7.918], [5.993, 0.364, 0.056], [2.393, 3.002, 0.041], [1.026, 0.861, 2.379], [6.561, 3.1, 4.349], [2.763, 10.33, 5.388], [5.28, 5.289, 5.994], [2.262, 8.693, 3.182], [9.117, 1.258, 4.042], [7.894, 7.51, 6.929], [7.864, 8.877, 3.42], [2.126, 4.693, 5.09], [10.249, 9.363, 5.857], [0.518, 3.911, 8.115], [9.348, 2.233, 9.803], [3.385, 1.845, 8.233], [9.53, 1.514, 7.167], [5.407, 8.229, 4.884], [2.191, 5.88, 2.166], [5.482, 7.058, 8.327]]}}, "structure_relaxed_by_dft": {"cubic_cell_side_angstrom": 10.676, "positions_angstrom": {"Ga": [[1.104, 10.388, 8.295], [7.018, 0.089, 6.01], [6.661, 5.827, 3.1], [9.126, 0.154, 1.135], [6.188, 3.534, 0.595], [4.348, 2.18, 5.64], [3.752, 5.429, 0.053], [2.841, 7.545, 6.36]], "Hf": [[4.642, 10.025, 8.319], [0.079, 7.203, 8.077], [9.916, 6.721, 3.302], [9.089, 4.565, 5.61], [8.151, 7.727, 10.622], [6.436, 2.77, 7.977], [4.975, 8.25, 1.277]], "O": [[7.129, 4.606, 1.77], [2.544, 1.819, 1.508], [5.545, 4.738, 4.122], [2.287, 10.606, 3.578], [7.379, 6.948, 8.794], [5.271, 10.158, 1.952], [8.175, 9.792, 10.533], [2.25, 3.182, 8.823], [9.765, 4.052, 9.403], [9.373, 6.067, 6.985], [8.415, 3.094, 4.096], [1.332, 5.676, 8.067], [6.792, 3.916, 9.585], [10.11, 4.92, 1.971], [2.592, 2.85, 5.654], [1.02, 0.048, 6.398], [4.888, 2.014, 3.792], [9.444, 8.315, 4.448], [9.4, 2.0, 1.007], [8.228, 5.797, 4.184], [9.825, 6.777, 9.95], [6.361, 1.834, 6.0], [6.482, 1.817, 1.201], [3.329, 5.794, 6.095], [3.902, 6.553, 1.489], [8.228, 0.044, 2.76], [6.128, 7.032, 6.265], [2.777, 0.079, 8.953], [4.358, 3.785, 0.754], [3.447, 8.481, 4.842], [10.366, 3.104, 6.49], [3.977, 8.276, 7.65], [6.075, 7.61, 3.08], [1.089, 7.282, 2.801], [2.958, 9.037, 1.314], [8.744, 7.586, 1.879], [0.206, 1.973, 3.725], [0.154, 5.176, 4.639], [9.274, 8.767, 7.542], [1.918, 4.957, 0.369], [2.402, 4.307, 3.212], [10.377, 0.778, 8.801], [5.198, 1.39, 8.971], [8.873, 0.342, 5.757], [0.165, 10.202, 1.3], [4.742, 3.577, 7.001], [4.319, 5.75, 9.071], [6.576, 9.873, 7.558], [7.564, 4.146, 6.918], [1.082, 7.992, 6.461], [5.209, 9.363, 10.109], [0.925, 8.752, 9.166], [3.996, 0.563, 6.572], [7.978, 1.521, 8.438], [6.424, 9.876, 4.544], [6.374, 7.145, 0.479]], "Zn": [[8.38, 10.188, 8.582], [3.781, 3.127, 2.613], [8.7, 3.495, 2.07], [6.292, 0.696, 2.996], [1.011, 1.841, 5.504], [10.658, 5.203, 0.093], [0.531, 3.772, 3.109], [1.392, 9.138, 0.267], [3.506, 0.214, 1.982], [8.214, 5.133, 8.697], [3.143, 4.794, 7.873], [5.898, 0.423, 0.074], [2.406, 3.0, 0.053], [1.001, 0.874, 2.37], [6.536, 3.106, 4.347], [2.76, 10.307, 5.41], [5.293, 5.293, 5.944], [2.236, 8.701, 3.2], [9.102, 1.246, 4.042], [7.901, 7.5, 6.895], [7.845, 8.855, 3.413], [2.092, 4.701, 5.111], [10.249, 9.355, 5.838], [0.536, 3.903, 8.099], [9.343, 2.221, 9.79], [3.338, 1.806, 8.209], [9.519, 1.514, 7.169], [5.393, 8.229, 4.878], [2.211, 5.903, 2.181], [5.498, 7.046, 8.313]]}}, "run_times": ["melt and quench on the learned potential PET-MAD-S 1.6 (with VASP's single points, to correct its pressure), 6 runs (99 to 101 atoms): 1,683 to 4,846 s each on 16 vCPUs (AMD EPYC, Intel Xeon).", "r²SCAN+rVV10 relaxation in VASP, 6 runs (99 to 101 atoms): 973 to 2,739 s each on 16 vCPUs (AMD EPYC, Intel Xeon).", "r²SCAN response to a field in VASP, 4 runs (99 to 101 atoms): 1,202 to 2,957 s each on 16 vCPUs (AMD EPYC, Intel Xeon).", "r²SCAN+rVV10 force constants in VASP, 4 runs (99 to 101 atoms): 1,227 to 2,035 s each on 16 vCPUs (AMD EPYC, Intel Xeon).", "r²SCAN+rVV10 elastic constants in VASP, 6 runs (99 to 101 atoms): 2,062 to 4,310 s each on 16 vCPUs (AMD EPYC).", "HSE06 levels in VASP, 4 runs (99 to 101 atoms): 191 to 473 s each on 16 vCPUs (AMD EPYC, Intel Xeon).", "r²SCAN optical spectrum in VASP, 4 runs (99 to 101 atoms): 1,919 to 3,731 s each on 16 vCPUs (AMD EPYC)."]}